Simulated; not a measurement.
{"formula": "CaAg3Zn2", "space_group": "Cmcm", "property": "Bader charges", "method": {"name": "r²SCAN, with Bader's analysis of the density", "program": "our DFT code", "known_error": "In our tests on over 100 crystals, our DFT code's and VASP's mean charges of an element differed by 0.01 e in the median, and by about 0.3 e at most, in perchlorates, where our DFT code's match a calculation with all the electrons."}, "notes": ["Sites are numbered by element in the order of the structure's list, and are given only where an element's atoms differ by 0.05 e or more.", "A Bader charge is not an oxidation state: in a salt it's usually smaller, and in an alloy it also counts how the atoms share the space.", "Our own script averages the atoms' charges, and gives any maximum of the density on a bond between two like atoms of a non-metal or metalloid to those atoms.", "Electrons between the atoms, as in an electride, count as an atom's unless the density has a maximum there."], "values": {"mean_charges_e": {"Ca": 1.44, "Ag": -0.49, "Zn": 0.02}, "charges_of_unlike_sites_e": {"Ag1": -0.38, "Ag2": -0.55}, "mean_basin_volumes_Å3": {"Ca": 15.8, "Ag": 23.0, "Zn": 17.0}}, "structure": {"cell": {"a": 10.084, "b": 9.01, "c": 5.235}, "sites": [["Ca", "4c", 0, 0.1786, 0.25], ["Ag", "4c", 0, 0.5454, 0.25], ["Ag", "8g", 0.1865, 0.767, 0.25], ["Zn", "8e", 0.2661, 0, 0]], "relaxed_in": "r²SCAN", "starting_structure": "a calculated one from the Alexandria database"}, "ground_state": {"method": "r²SCAN", "program": "our DFT code", "energy_above_hull_meV_per_atom": 36, "magnetic_order": "none"}, "run_times": {"this_property": ["Our DFT code, r²SCAN single point with Bader charges (12 atoms, 360 k-points): 87 s on 4 vCPUs (Intel Xeon)."]}}